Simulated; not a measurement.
{"formula": "C15H10Br2O", "space_group": "P-1", "property": "electric field gradients and quadrupole couplings", "method": {"name": "r²SCAN+rVV10", "program": "dft", "known_error": "In our tests on 74 crystals, 83 quadrupole couplings of various elements lay typically 10% from the measured ones, and within 25% four times in five, though small ones can be far off."}, "notes": ["The gradients are for atoms at rest. Vzz is the tensor's principal value of largest size. A coupling is the size of eQVzz/h, for the isotope's tabulated quadrupole moment Q (Stone, IAEA, INDC(NDS)-0833, 2021). A site's number counts its element's sites in the structure's order.", "Our tests had no ²H. Where water or a CH₃, NH₃ or NH₄ group turns, a measured coupling is an average, and can be far smaller.", "The remaining notes are on the crystal's structure and ground state.", "In a crystal of molecules, the gap in r²SCAN+rVV10 was typically 35 to 45% narrower than by G₀W₀ in our tests."], "caution": "Some of these results are doubtful; see the notes after them.", "values": {"sites": {"C1": {"Vzz_1e21_V_per_m2": -2.59, "asymmetry": 0.23}, "C2": {"Vzz_1e21_V_per_m2": 2.93, "asymmetry": 0.13}, "C3": {"Vzz_1e21_V_per_m2": -2.28, "asymmetry": 0.13}, "C4": {"Vzz_1e21_V_per_m2": 2.69, "asymmetry": 0.43}, "C5": {"Vzz_1e21_V_per_m2": 2.59, "asymmetry": 0.22}, "C6": {"Vzz_1e21_V_per_m2": 2.31, "asymmetry": 0.82}, "C7": {"Vzz_1e21_V_per_m2": 2.32, "asymmetry": 0.7}, "C8": {"Vzz_1e21_V_per_m2": -3.45, "asymmetry": 0.52}, "C9": {"Vzz_1e21_V_per_m2": -3.49, "asymmetry": 0.68}, "C10": {"Vzz_1e21_V_per_m2": 3.2, "asymmetry": 0.14}, "C11": {"Vzz_1e21_V_per_m2": 2.64, "asymmetry": 0.2}, "C12": {"Vzz_1e21_V_per_m2": 3.03, "asymmetry": 0.04}, "C13": {"Vzz_1e21_V_per_m2": 3.02, "asymmetry": 0.05}, "C14": {"Vzz_1e21_V_per_m2": 2.52, "asymmetry": 0.25}, "C15": {"Vzz_1e21_V_per_m2": 2.74, "asymmetry": 0.27}, "H1": {"Vzz_1e21_V_per_m2": 2.87, "asymmetry": 0.07, "isotope": "2H", "quadrupole_coupling_size_MHz": 0.198, "highest_NQR_line_MHz": 0.152}, "H2": {"Vzz_1e21_V_per_m2": 3.15, "asymmetry": 0.01, "isotope": "2H", "quadrupole_coupling_size_MHz": 0.218, "highest_NQR_line_MHz": 0.164}, "H3": {"Vzz_1e21_V_per_m2": 2.93, "asymmetry": 0.05, "isotope": "2H", "quadrupole_coupling_size_MHz": 0.202, "highest_NQR_line_MHz": 0.154}, "H4": {"Vzz_1e21_V_per_m2": 4.12, "asymmetry": 0.14, "isotope": "2H", "quadrupole_coupling_size_MHz": 0.285, "highest_NQR_line_MHz": 0.224}, "H5": {"Vzz_1e21_V_per_m2": 2.77, "asymmetry": 0.05, "isotope": "2H", "quadrupole_coupling_size_MHz": 0.191, "highest_NQR_line_MHz": 0.146}, "H6": {"Vzz_1e21_V_per_m2": 2.86, "asymmetry": 0.07, "isotope": "2H", "quadrupole_coupling_size_MHz": 0.198, "highest_NQR_line_MHz": 0.152}, "H7": {"Vzz_1e21_V_per_m2": 2.83, "asymmetry": 0.06, "isotope": "2H", "quadrupole_coupling_size_MHz": 0.195, "highest_NQR_line_MHz": 0.15}, "H8": {"Vzz_1e21_V_per_m2": 2.8, "asymmetry": 0.06, "isotope": "2H", "quadrupole_coupling_size_MHz": 0.194, "highest_NQR_line_MHz": 0.148}, "H9": {"Vzz_1e21_V_per_m2": 2.83, "asymmetry": 0.06, "isotope": "2H", "quadrupole_coupling_size_MHz": 0.196, "highest_NQR_line_MHz": 0.15}, "H10": {"Vzz_1e21_V_per_m2": 2.84, "asymmetry": 0.07, "isotope": "2H", "quadrupole_coupling_size_MHz": 0.196, "highest_NQR_line_MHz": 0.15}, "O": {"Vzz_1e21_V_per_m2": -18.1, "asymmetry": 0.89, "isotope": "17O", "quadrupole_coupling_size_MHz": 11.2, "highest_NQR_line_MHz": 3.02}, "Br1": {"Vzz_1e21_V_per_m2": 74.5, "asymmetry": 0.1, "Vzz_axis": "towards a neighbouring C", "isotope": "79Br", "quadrupole_coupling_size_MHz": 556, "highest_NQR_line_MHz": 279}, "Br2": {"Vzz_1e21_V_per_m2": 72.8, "asymmetry": 0.11, "Vzz_axis": "towards a neighbouring C", "isotope": "79Br", "quadrupole_coupling_size_MHz": 543, "highest_NQR_line_MHz": 272}}}, "structure": {"cell": {"a": 5.705, "b": 11.127, "c": 11.67, "alpha": 114.62, "beta": 99.97, "gamma": 99.11}, "sites": [["C", "2i", 0.0118, 0.4705, 0.3041], ["C", "2i", 0.0172, 0.1654, 0.3487], ["C", "2i", 0.0327, 0.4195, 0.6505], ["C", "2i", 0.0839, 0.2848, 0.5965], ["C", "2i", 0.1031, 0.1399, 0.2381], ["C", "2i", 0.1668, 0.2595, 0.4721], ["C", "2i", 0.2899, 0.2752, 0.6935], ["C", "2i", 0.3152, 0.7507, 0.151], ["C", "2i", 0.3392, 0.2103, 0.2535], ["C", "2i", 0.3333, 0.147, 0.663], ["C", "2i", 0.3577, 0.6226, 0.1178], ["C", "2i", 0.4005, 0.3311, 0.4841], ["C", "2i", 0.4436, 0.3896, 0.8036], ["C", "2i", 0.4697, 0.8671, 0.2593], ["C", "2i", 0.4892, 0.3073, 0.3755], ["H", "2i", -0.0129, 0.066, 0.1422], ["H", "2i", 0.0497, 0.3726, 0.2639], ["H", "2i", 0.1661, 0.889, 0.6621], ["H", "2i", 0.2019, 0.7993, 0.3658], ["H", "2i", 0.2158, 0.0571, 0.577], ["H", "2i", 0.2366, 0.5328, 0.0333], ["H", "2i", 0.3277, 0.6374, 0.6138], ["H", "2i", 0.4121, 0.49, 0.8278], ["H", "2i", 0.4328, 0.9664, 0.2842], ["H", "2i", 0.5191, 0.4046, 0.5796], ["O", "2i", 0.1352, 0.8198, 0.4407], ["Br", "2i", 0.033, 0.7678, 0.0513], ["Br", "2i", 0.4657, 0.172, 0.1051]], "relaxed_in": "r²SCAN+rVV10", "starting_structure": "a measured one from the Crystallography Open Database"}, "ground_state": {"method": "r²SCAN+rVV10", "program": "dft", "energy_above_hull_meV_per_atom": 289, "magnetic_order": "none"}, "notes_on_the_results": {"notes": ["By Löwdin's projections, Br1's p orbital along the axis of Vzz holds 1.20 electrons, and the two across it 1.94 each on average; Br2's p orbital along the axis of Vzz holds 1.21 electrons, and the two across it 1.94 each on average. These counts move charge from anions to cations, so they compare only between sites with like neighbours, and to about 0.03 electron. In our tests such counts followed large changes of a gradient, but not always those of about 10%.", "Where the asymmetry is near 1, Vzz's sign and axis say little.", "The remaining notes are on the crystal's structure and ground state.", "Its volume ends 5% smaller than in the measured structure from which it began. The calculation leaves out thermal and zero-point expansion."]}, "run_times": {"this_property": ["r²SCAN+rVV10 single point with electric field gradients (56 atoms, 72 k-points): 29 s on 16 vCPUs (Intel Xeon).", "r²SCAN+rVV10 single point (56 atoms, 72 k-points): 34 s on 16 vCPUs (AMD EPYC).", "Together these used 17 vCPU-minutes."]}}